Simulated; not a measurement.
{"formula": "PbFeMo2O8", "space_group": "C2/m", "property": "orbital make-up of the electronic states", "method": {"name": "r²SCAN+U (U = 2.5 eV on Fe and 2.7 eV on Mo), with Löwdin's projections of the states", "program": "our DFT code", "known_error": "In our tests on eleven compounds of Cr to Ni, VASP's U, which acts on other orbitals than our DFT code's, gave the d states 1 to 9 points more of the valence edge, in one made the lowest empty state another band's, and moved the d states' centre up by up to 0.4 eV and the anion's p down by up to 0.6 in the five where those were compared, while another choice of orbitals often changes a share by 10 to 60% of itself."}, "notes": ["Our DFT code projects the states on free atoms' orbitals, made orthogonal by Löwdin's method, and our own script averages over energy, so counts and shares are approximate.", "A shell's centre is the mean energy of the middle 80% of its filled states, over all its element's atoms, and its marks are the means around their 10% and 90% points. Its count includes its share of the bonds, so a formally empty shell has one too.", "What a shell has below the lowest energy that is counted, as in the 2s bands of N, O and F, is left out, so its count can be short.", "Energies are from the valence-band top, and states are counted down to −12 eV, or −17 for Pb 6s. A shell may have gaps between its marks, so its centre is a mean and needn't be a level. Weight in a distant band can pull a mark far out, and the centre too.", "The U lowers the filled states of the shell that it acts on and raises the empty ones, so these figures depend on its size.", "The shares of the highest filled and the lowest empty state are means over any states that are degenerate with them. Those within 0.3 eV can differ, since a flatter band nearby can outweigh that state.", "The rest of the states lies in shells that aren't named, such as most elements' outer s, or in no orbital, as between the atoms. Most metals' empty p shells aren't projected on, so their neighbours' counts and shares take in part of that weight.", "These states are calculated without spin–orbit coupling, which would split Pb 6p.", "The remaining notes are on the crystal's structure and ground state.", "In our tests on oxides, the gap in r²SCAN with a U missed measured ones by 0.5 eV on average, and was about as often too wide as too narrow.", "With spin–orbit coupling a gap in r²SCAN+U is usually too narrow, so it needn't be nearer the real one than the gap without.", "r²SCAN+U can choose the wrong magnetic order, or give one to a crystal that really has none.", "With a U, an order of the d orbitals can distort a crystal far more than it really does."], "caution": "The crystal's structure or ground state is in some doubt; see the notes after the results.", "structure": {"cell": {"a": 10.018, "b": 5.81, "c": 6.661, "beta": 90.72}, "sites": [["Pb", "2a", 0, 0, 0], ["Fe", "2c", 0, 0, 0.5], ["Mo", "4i", 0.3348, 0, 0.2255], ["O", "4i", 0.1656, 0, 0.3036], ["O", "4i", 0.3325, 0, 0.9654], ["O", "8j", 0.0796, 0.2456, 0.6959]], "relaxed_in": "r²SCAN+U (U = 2.5 eV on Fe and 2.7 eV on Mo)", "starting_structure": "a calculated one from the Alexandria database"}, "values": {"filled_shells": {"Pb 6s": {"electrons_per_atom": 1.9, "centre_eV": -7.26, "lower_mark_eV": -8.9, "upper_mark_eV": -2.7}, "Pb 6p": {"electrons_per_atom": 0.7, "centre_eV": -5.22, "lower_mark_eV": -6.8, "upper_mark_eV": -3.1}, "Fe 3d": {"electrons_per_atom": 6.1, "centre_eV": -3.52, "lower_mark_eV": -6.5, "upper_mark_eV": -0.4}, "Mo 4d": {"electrons_per_atom": 3.4, "centre_eV": -5.71, "lower_mark_eV": -6.8, "upper_mark_eV": -4.1}, "O 2p": {"electrons_per_atom": 4.8, "centre_eV": -4.17, "lower_mark_eV": -6.4, "upper_mark_eV": -2.5}}, "shares_within_0.3_eV_of_the_valence_band_top_percent": {"Fe 3d": 86, "O 2p": 9, "Mo 4d": 4, "the rest": 1}, "shares_within_0.3_eV_of_the_conduction_band_bottom_percent": {"Mo 4d": 47, "Pb 6p": 27, "O 2p": 16, "Fe 3d": 6, "the rest": 4}, "shares_of_the_highest_filled_state_percent": {"Fe 3d": 84, "O 2p": 11, "Mo 4d": 3, "the rest": 1}, "shares_of_the_lowest_empty_state_percent": {"Mo 4d": 49, "Pb 6p": 23, "O 2p": 14, "Fe 3d": 10, "the rest": 3}, "other_spins_edge_below_the_valence_band_top_eV": 1.52, "other_spins_edge_above_the_conduction_band_bottom_eV": 0.18, "top_and_bottom_have_opposite_spins": false}, "ground_state": {"method": "r²SCAN+U", "program": "our DFT code", "energy_above_hull_meV_per_atom": 62, "magnetic_order": "ferromagnetic", "kind_of_order_is_decided_in_this_method": false}, "notes_on_the_results": {"notes": ["The remaining notes are on the crystal's structure and ground state.", "The crystal's relaxation began in space group P-3m1 with 12 atoms in the primitive cell, and didn't keep that symmetry.", "The magnetic order is undecided, since the lowest states are too close to rank with confidence.", "The gap depends on the order: in r²SCAN+U and on the same k-points, another state, with opposed spins and no net moment, has a gap that is 0.07 eV wider.", "The electrons with a U may settle in several states, and this is the lowest that a search found in this cell."]}, "run_times": {"this_property": ["Our DFT code, r²SCAN+U single point with density of states (12 atoms, 100 k-points, 1,089-point k-mesh for the density of states, spin-polarised): 57 s on 16 vCPUs (Intel Xeon)."]}}